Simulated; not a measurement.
{"formula": "Tm6Ni2Sn", "space_group": "Immm", "property": "orbital make-up of the electronic states", "method": {"name": "r²SCAN, with Löwdin's projections of the states", "program": "our DFT code", "known_error": "In our tests on 61 crystals, our DFT code and VASP agreed within 0.05 eV on a centre and 1 point on a share nine times in ten, but another choice of orbitals often changes a share by 10 to 60% of itself, and typically moves a centre by 0.1 eV, or by 0.3 for an early metal's d and 0.7 for a metal's p."}, "notes": ["Our DFT code projects the states on free atoms' orbitals, made orthogonal by Löwdin's method, and our own script averages over energy, so counts and shares are approximate.", "A shell's centre is the mean energy of the middle 80% of its filled states, over all its element's atoms, and its marks are the means around their 10% and 90% points. Its count includes its share of the bonds, so a formally empty shell has one too.", "Energies are from the Fermi level, and states are counted down to −12 eV, or −17 for Tm 5d, Sn 5s and Sn 5p. A shell may have gaps between its marks, so its centre is a mean and needn't be a level. Weight in a distant band can pull a mark far out, and the centre too.", "Densities of states are of both spins, and are converged to about 5%, except beside narrow peaks and in dips. Those at the Fermi level are averaged over about 0.1 eV, so beside a steep edge they take in its tail.", "The rest of the states lies in shells that aren't named, such as most elements' outer s, or in no orbital, as between the atoms. Most metals' empty p shells aren't projected on, so their neighbours' counts and shares take in part of that weight.", "The d shell of Tm is wide enough to take in part of the neighbours' states, so its weight in the filled states and at the Fermi level can be too high.", "These states are calculated without spin–orbit coupling, which would split Sn 5p.", "The remaining notes are on the crystal's structure and ground state.", "Tm is calculated as trivalent, with its 4f electrons held in the core, so their moment and levels are left out. Its PAW file is pslibrary's, regenerated with an added f projector that was set by agreement with VASP.", "The ground state's values with spin–orbit coupling are our DFT code's without it, plus the changes that VASP finds in r²SCAN, since our DFT code can't add it with our PAW files that hold 4f electrons in the core."], "structure": {"cell": {"a": 9.157, "b": 9.498, "c": 9.933}, "sites": [["Tm", "8l", 0, 0.2925, 0.2301], ["Tm", "8m", 0.1916, 0, 0.1736], ["Tm", "8n", 0.2951, 0.3185, 0], ["Ni", "4g", 0, 0.1468, 0], ["Ni", "4i", 0, 0, 0.3738], ["Sn", "2b", 0, 0.5, 0.5], ["Sn", "2d", 0.5, 0, 0.5]], "relaxed_in": "r²SCAN", "starting_structure": "a calculated one from the Materials Project"}, "values": {"filled_shells": {"Tm 5d": {"electrons_per_atom": 2.1, "centre_eV": -1.77, "lower_mark_eV": -3.9, "upper_mark_eV": -0.3}, "Ni 3d": {"electrons_per_atom": 8.8, "centre_eV": -2.22, "lower_mark_eV": -2.9, "upper_mark_eV": -1.4}, "Sn 5s": {"electrons_per_atom": 1.3, "centre_eV": -7.94, "lower_mark_eV": -8.4, "upper_mark_eV": -5.1}, "Sn 5p": {"electrons_per_atom": 3.1, "centre_eV": -2.62, "lower_mark_eV": -4.3, "upper_mark_eV": -1.1}}, "states_at_the_fermi_level_per_eV_per_atom": 0.73, "mean_states_per_eV_per_atom_in_ranges_from_the_fermi_level": {"−1.5 to 0 eV": 0.72, "−0.3 to 0 eV": 0.76, "0 to 0.3 eV": 0.76, "0 to 1.5 eV": 1.04}, "shares_at_the_fermi_level_percent": {"Tm 5d": 71, "Ni 3d": 9, "Sn 5p": 3, "the rest": 16}, "states_at_the_fermi_level_per_eV_per_atom_of_its_element": {"Tm 5d": 0.78, "Ni 3d": 0.3, "Sn 5s": 0.03, "Sn 5p": 0.19}}, "ground_state": {"method": "r²SCAN", "program": "our DFT code", "energy_above_hull_meV_per_atom": 29, "magnetic_order_without_4f_moments": "none"}, "notes_on_the_results": {"notes": ["Within 1.5 eV of the Fermi level the density of states, per eV and atom and averaged over about 0.1 eV, is highest (1.52) at +1.25 eV. Within 1.5 eV of the Fermi level it is lowest (0.50) at −0.80 eV."]}, "run_times": {"this_property": ["Our DFT code, r²SCAN single point with density of states (18 atoms, 6×6×6 k-mesh, 10×10×10 k-mesh for the density of states): 90 s on 16 vCPUs (AMD EPYC)."]}}